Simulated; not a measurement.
{"material": "amorphous Sb₅₆Ge₈S₃₆", "nominal_atomic_percent": {"Ge": 8.0, "S": 36.0, "Sb": 56.0}, "how_its_cells_were_made": "A learned potential (a NEP) cooled 6 melts of about 100 atoms (starting temperature 1200 K) at 0.7 K/ps, under 0.3 GPa, and another, PET-MAD, annealed them. VASP, in r²SCAN+rVV10 without spin, then relaxed each glass's atoms and volume at 0 K. The melts were cooled under a load, which was chosen to bring six trial glasses near their measured densities. So fast a quench leaves more disorder than a real glass has, and the composition may really crystallise or unmix.", "cell": "Number 6 of 6. One cell's values scatter about the glass's.", "atoms_in_the_cell": {"Ge": 8, "S": 36, "Sb": 56}, "structure": {"method": "A learned potential's quench, last relaxed in r²SCAN+rVV10 by our DFT code.", "cubic_cell_side_angstrom": 14.215, "positions_angstrom": {"Ge": [[6.87, 0.9, 7.92], [7.35, 7.03, 11.37], [2.77, 10.52, 4.89], [1.6, 0.21, 10.24], [11.79, 10.28, 7.09], [5.54, 12.03, 6.73], [5.68, 5.11, 3.53], [5.65, 13.5, 0.62]], "S": [[11.07, 11.6, 5.41], [10.82, 5.01, 7.78], [9.6, 3.06, 2.45], [5.79, 0.81, 13.15], [13.99, 10.81, 7.16], [7.62, 7.62, 7.01], [3.41, 9.03, 12.89], [6.27, 7.13, 13.33], [7.48, 0.65, 10.1], [6.45, 3.08, 7.82], [2.02, 12.61, 5.13], [13.63, 0.54, 10.43], [4.88, 14.01, 7.58], [10.56, 0.5, 11.97], [9.78, 10.02, 2.48], [7.4, 11.31, 7.73], [13.77, 2.36, 6.88], [9.4, 13.49, 0.7], [5.87, 12.14, 4.53], [0.79, 4.8, 14.03], [9.24, 5.87, 11.59], [10.72, 10.4, 8.95], [2.67, 7.0, 3.95], [2.12, 12.6, 9.01], [3.99, 10.41, 6.83], [5.98, 3.01, 4.32], [12.43, 7.05, 13.3], [2.59, 13.96, 12.22], [7.92, 9.05, 10.63], [12.75, 7.73, 9.95], [5.6, 11.64, 11.2], [11.63, 8.12, 6.47], [5.98, 6.08, 9.88], [11.56, 0.5, 3.72], [4.48, 2.65, 10.28], [6.61, 0.46, 2.31]], "Sb": [[6.38, 8.42, 2.89], [2.6, 3.76, 5.2], [7.84, 5.97, 2.25], [9.65, 6.37, 4.47], [12.12, 7.02, 3.09], [11.31, 3.25, 0.46], [4.66, 14.2, 3.83], [10.95, 3.34, 9.56], [0.53, 10.79, 9.55], [1.28, 8.6, 1.49], [9.11, 8.78, 0.43], [4.83, 7.08, 5.23], [8.45, 8.96, 4.92], [10.82, 0.89, 7.95], [13.39, 4.22, 3.13], [3.9, 5.13, 1.46], [6.73, 10.92, 0.64], [3.74, 5.27, 7.37], [7.9, 3.32, 5.82], [3.15, 13.07, 1.64], [14.17, 4.6, 5.89], [4.25, 11.27, 13.15], [13.31, 9.93, 2.79], [1.54, 7.07, 7.71], [8.47, 12.28, 2.62], [0.27, 12.74, 3.35], [12.72, 13.48, 5.56], [10.74, 6.37, 0.73], [0.9, 9.43, 13.0], [10.61, 7.49, 8.69], [2.18, 2.73, 9.35], [4.88, 14.1, 11.04], [6.06, 4.66, 13.72], [1.77, 6.92, 11.43], [9.59, 13.45, 10.02], [6.44, 9.12, 8.57], [13.93, 5.6, 9.81], [1.73, 2.62, 13.19], [8.67, 0.48, 6.06], [1.08, 8.46, 5.23], [12.74, 12.56, 11.09], [9.06, 2.16, 13.17], [11.1, 2.87, 4.34], [3.13, 2.29, 1.48], [0.53, 1.64, 2.68], [8.35, 3.64, 10.78], [13.02, 4.79, 12.59], [2.86, 8.69, 9.58], [13.63, 1.14, 0.05], [3.59, 10.24, 2.32], [12.07, 11.66, 0.82], [10.82, 10.24, 12.88], [0.12, 12.4, 13.49], [8.61, 12.21, 12.96], [4.27, 4.93, 11.32], [1.88, 1.46, 6.75]]}}, "density": {"method": "The volume that VASP's r²SCAN+rVV10 gave after the learned potential's quench.", "known_error": "It was about 4% under the measured density in 32 chalcogenide glasses and films.", "g_per_cm3": 4.95}, "thermal_conductivity": {"method": "Calculated by the harmonic theory of Allen and Feldman, in r²SCAN+rVV10 without spin, by our plane-wave PAW DFT code. That relaxed the cell's atoms again at its volume, to 0.003 eV/Å, and found its force constants by perturbation theory, at 300 eV and Γ. They were interpolated to 4×4×4 wavevectors. The long-ranged forces of the Born charges are left out in this cell, where the filled and empty levels at that k-point, which may be a defect's, lie within 0.5 eV, and the levels there are smeared by 0.05 eV. A mode's diffusivity sums its couplings to the others by the heat flux, and we gave that sum's delta function a Gaussian's standard deviation of 0.42 meV, which is four spacings of the lower half of the modes. The modes have Bose–Einstein statistics, and the structure is frozen at every temperature. Anharmonicity, the long free paths of sound waves, any electrons' heat and a film's interfaces are left out.", "known_error": "It usually reads low, and it failed its check on changes. For about 35 chalcogenide glasses and films at room temperature, it gave a median of about 0.75 of the measured value, and 0.6 to 1.15 for eight in ten. Most bulk selenides read about 0.7, as did Ge₂Sb₂Te₅, the best-measured film, while one laboratory's films and two Te-rich glasses mostly read high. It followed the changes among bulk Ge–Ga–Se glasses, but among like tellurides it did worse than assuming none. Other temperatures are unchecked, and many such glasses soften or crystallise below 600 K.", "at_300_k_w_per_m_k": 0.18, "along_x_y_and_z_at_300_k_w_per_m_k": [0.16, 0.203, 0.177], "by_temperature_w_per_m_k": {"100 K": 0.162, "150 K": 0.172, "200 K": 0.177, "250 K": 0.179, "300 K": 0.18, "400 K": 0.182, "500 K": 0.182, "600 K": 0.183}, "notes_on_the_results": {"cautions": ["It had an imaginary mode of 5.7 cm⁻¹ at Γ, and was pushed along that and relaxed again."]}}, "run_times": ["r²SCAN+rVV10 relaxation, perturbation theory and Allen–Feldman sums in our DFT code (100 atoms): 1,566 s on 16 vCPUs (AMD EPYC)."]}